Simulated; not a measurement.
{"formula": "IrPd2In3", "space_group": "Cmmm", "property": "electric field gradients and quadrupole couplings", "method": {"name": "r²SCAN", "program": "dft", "known_error": "In our tests on 74 crystals, 83 quadrupole couplings of various elements lay typically 10% from the measured ones, and within 25% four times in five, though small ones can be far off."}, "notes": ["Spin–orbit coupling is left out, which can move the gradients at and beside Ir and In. In our tests it moved some heavy elements' by next to nothing, and Bi's in Bi₂Se₃ by over half."], "caution": "Some of these results are doubtful; see the notes after them.", "values": {"sites": null}, "structure": {"cell": {"a": 4.544, "b": 13.665, "c": 6.66}, "sites": [["Ir", "4i", 0, 0.3336, 0], ["Pd", "2a", 0, 0, 0], ["Pd", "2d", 0, 0, 0.5], ["Pd", "4j", 0, 0.3364, 0.5], ["In", "4l", 0, 0.5, 0.2457], ["In", "8n", 0, 0.1679, 0.2477]], "relaxed_in": "r²SCAN", "starting_structure": "a calculated one from the Alexandria database"}, "ground_state": {"method": "r²SCAN", "program": "dft", "energy_above_hull_meV_per_atom": 58, "magnetic_order": "none"}, "notes_on_the_results": {"notes": ["The gradients are for atoms at rest. Vzz is the tensor's principal value of largest size, in 10²¹ V/m², and η its asymmetry. C_Q is the size of eQVzz/h, for ¹⁹¹Ir, which has spin 3/2 and Q = +816 mb (Stone, IAEA, INDC(NDS)-0833, 2021). A site's number counts its element's sites in the structure's order. None is given as a value, since a gradient at Ir didn't settle.", "The gradient at Ir didn't settle, since its Vzz of about −1.23 changes by 0.34 on a coarser mesh of k-points.", "Vzz at other sites: Pd1 +5.27, Pd2 +3.08, Pd3 −1.07, In1 +5.67, In2 +4.51.", "At another element's site that isn't called unsure, a coarser mesh of k-points may change the gradient by up to a quarter, or by 0.04 × 10²¹ V/m² where it is small."]}, "run_times": {"this_property": ["r²SCAN single point with electric field gradients, 2 runs (12 atoms, 800 eV cutoff): 53 s (900 k-points) and 57 s (432 k-points) on 16 vCPUs."]}}